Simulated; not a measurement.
{"formula": "Sr2Pt4As2P", "space_group": "I-4m2", "property": "optical response and colour of a metal", "method": {"name": "r²SCAN", "program": "dft", "known_error": "In our tests on 21 metals, its reflectance near 633 nm missed the measured one by 4 percentage points in the median, but by 19 to 28 in copper, TiN and AuAl₂, and in an earlier test by 38 in VN."}, "notes": ["The spectrum is that of independent particles, without local fields or spin–orbit coupling. The free electrons' damping isn't calculated, but taken as 0.1 eV. The transitions between bands are smeared by 0.1 eV, and their lifetimes, which would smooth peaks and dips, are left out.", "A reflectance is a flat surface's at normal incidence, and the colour is that of its mirror reflection in daylight. They and ε are means over polarisations. The film is free-standing and has that mean ε, and the sunlight is AM1.5G. The sphere is far smaller than the wavelength, and a value for a range is a mean over photon energy. The dip is the lowest clear local minimum from 390 to 750 nm, and its place is only rough.", "The lowest plasmon is taken as the first energy at which ε₁ rises through zero with an ε₂ under 2, or under 5 if that zero is sharp. The strongest peak of energy loss can lie far higher. Over 8 eV ε₁ often grazes zero, so the plasmon can be many eV wide, and another zero could have counted. Its energy hasn't been tested against measurement."], "caution": "The crystal's structure or ground state is in some doubt; see the notes after the results.", "values": {"unscreened_plasma_energy_of_free_electrons_eV": 2.8, "least_unscreened_plasma_energy_over_polarisations_eV": 1.57, "polarisation_of_plasmon_and_onset": "across c", "lowest_plasmon_eV": 14.12, "interband_onset_eV": null, "reflectance_percent": {"450 nm": 40, "550 nm": 40, "633 nm": 48, "650 nm": 49}, "permittivity_at_633_nm": {"ε1": 0.53, "ε2": 16}, "dip_in_reflectance": {"wavelength_nm": 520, "reflectance_percent": 37}, "interband_ε2": {"0.5 eV": 27, "0.75 eV": 23, "1 eV": 29, "1.25 eV": 21, "1.5 eV": 18, "2 eV": 16, "3 eV": 11, "5 eV": 6.4}, "colour_CIELAB": {"L*": 71, "a*": 7, "b*": 2, "C*": 8}, "sunlight_absorbed_by_an_opaque_piece_percent": 50, "daylight_through_a_10_nm_film_percent": 36, "width_of_hyperbolic_range_eV": 0.03, "absorption_of_a_small_sphere_in_water_um2_per_um3": {"400 to 700 nm": 18, "700 to 1350 nm": 6.8}, "mean_interband_ε2_from_800_to_2500_nm": 23}, "structure": {"cell": {"a": 4.26, "c": 19.738}, "sites": [["Sr", "4e", 0, 0, 0.1308], ["Pt", "4e", 0, 0, 0.3001], ["Pt", "4f", 0, 0.5, 0.0004], ["As", "4e", 0, 0, 0.4251], ["P", "2c", 0, 0.5, 0.25]], "relaxed_in": "r²SCAN", "starting_structure": "a calculated one, made by putting other elements into a structure from the Materials Project or the Crystallography Open Database and relaxing it with the learned potential PET-OMat"}, "ground_state": {"method": "r²SCAN", "program": "dft", "energy_above_hull_meV_per_atom": 21, "magnetic_order": "none", "kind_of_order_is_decided_in_this_method": false}, "notes_on_the_results": {"notes": ["The free electrons' plasma energy is 2.80 eV (3.2 across c and 1.6 along c). The plasmon is given for light polarised across c, where the crystal conducts best. That polarisation's ε₁ first rises through zero at 0.88 eV, but with an ε₂ of 25 that is too damped to count as a plasmon. The lowest zero that is sharp, or has little loss, is the plasmon at 14.12 eV.", "For light polarised across c, the ε₂ of the transitions between bands is already over 1 at 0.3 eV, the lowest energy that is looked at, so no onset is given. A clear window, in which it stays under 1 just above the plasmon, is looked for only where the plasmon lies under 5 eV.", "At 633 nm, by axis, ε is −0.41 + 9.8i across c and 2.4 + 30i along c. Depending on the polarisation, it reflects 43% across c and 59% along c, a contrast of 16 points.", "Between 0.5 and 5 eV, a small sphere of it in water absorbs with its most prominent peak at 3.88 eV, where its cross-section for each volume is 41 μm² per μm³ and ε is 1.0 + 6.6i. By 5 eV that cross-section has risen further, to 55. The sphere's plasmon needs ε₁ near −3.5 and a small ε₂.", "From 1.02 eV to 1.99 eV, ε₁ is negative for one polarisation and positive for another, and that is the widest of several such stretches. But to count as hyperbolic it has to be larger in size than ε₂ in both, and no such range is 0.05 eV wide. Within that stretch it comes nearest at 1.20 eV, where ε is −6.7 + 22i across c and 14 + 25i along c.", "The remaining notes are on the crystal's structure and ground state.", "The magnetic order is undecided, since the lowest states are too close to rank with confidence."]}, "run_times": {"this_property": ["r²SCAN single point with independent-particle optics (9 atoms, 400 k-points, 200-point k-mesh for the optics, 147 bands, k·p interpolation between the k-points): 82 s on 4 vCPUs (AMD EPYC)."]}}